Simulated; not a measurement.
{"reaction": "[WO(OH)₂(H₂O)₃]⁺ + e⁻ ⇌ [W(OH)₄(H₂O)₂]", "what": "Reduction of W(V) with only water's ligands, at a net charge of +1, to W(IV), with no proton", "about": "An equilibrium in water at 25 °C and infinite dilution, of the sort that decides what wet etches, cleans and polishes dissolve and keep in solution. A complex here has one central atom, and is given in its lowest form found, with whatever number of bound waters that has. Ions and ligands are crossed to fill series, so many of these species would really precipitate, polymerise or react further, or form too slowly to be seen, and none of that is considered.", "series": ["Reduction of M(V) with only water's ligands, at a net charge of +1, to M(IV), with no proton", "Reduction of W(V) with only water's ligands, at a net charge of q, to W(IV), with no proton"], "method": {"solvent": "There are two models of the water, both inside a continuum. The fuller one gives each solute 12 explicit outer waters, beyond any that are bound to its centre. The other has no outer waters. The continuum has no hydrogen bonds, and hydrates small or highly charged ions too weakly, so without outer waters a reaction that neutralises charge is often too favourable by many powers of ten.", "structures": "The learned potential OrbMol-v2, with a cheap continuum and corrections from DFT, searched the number of bound waters, the donors, the protons' places, the shape and the conformation. The lowest forms were then relaxed in B3LYP-D4 by PySCF, in C-PCM water with SMD's radii, with def2-SVP on H to F, def2-TZVP on heavier atoms (less the main groups' f functions), and diffuse functions on N, chalcogens and halogens. They were ranked by their free energy in ωB97M-V, the main method, less 8 kJ/mol for each bound water, which is our estimate of its gain from outer waters. The lowest was given outer waters, as were any close second and any likely form with one or two more bound waters, which may last only among outer ones. The lowest of those was then taken, by that method and the potential's vibrations, or by DFT's own where those were in doubt. It's used in every method. The model with no outer waters uses the form from which that cluster was begun, which needn't be its own lowest. Except under its clusters, a species is described below as it is with no outer waters.", "outer_waters": "The learned potential searched about 250 arrangements of the outer waters on that form, and B3LYP-D4 relaxed the whole of the likeliest cluster in which the solute keeps its protons and ligands. Its vibrations are from one-sided differences of DFT's forces, less the potential's estimate of their anharmonic error. A solute X has the chemical potential of X(H₂O)₁₂, less that of (H₂O)₁₂ at a twelfth of the liquid's concentration. One minimum so stands for the liquid's many arrangements. Bound waters may come off as it relaxes, which leaves more than 12 outer ones, and those further ones are subtracted at water's own chemical potential. The solute's conformation isn't searched again among the waters, so it may keep an inner hydrogen bond that they would really open. A free ligand, or an ion with only water's ligands, usually has the mean of two or three independent searches. Any CCSD(T) value with outer waters is ωB97M-V's, plus what CCSD(T) changes in the reaction without them, in which each proton is for this counted as H₃O⁺ less H₂O. There is none if a species has another form among the waters.", "free_energies": "All methods share the terms for nuclear motion: a rigid rotor with B3LYP-D4's unscaled harmonic vibrations, from differences of its forces, with Grimme's free-rotor entropy for modes under about 100 cm⁻¹. Small imaginary wavenumbers, which waters' nearly free turns often give, count as real. The terms include the spin's multiplicity and the symmetry number, which for a complex and its clusters is that of its donors on the nearest ideal polyhedron, halved if it's chiral and its ligand isn't. A linear complex has the whole molecule's, if that is larger. Other forms, conformers and orbital degeneracy aren't counted. Solutes are at 1 mol/L, and water is the pure liquid.", "stand_ins": "So it searched again, with a closed-shell element standing in for the centre, for the outer waters of [WO(OH)₂(H₂O)₃]⁺, and for the outer waters of [W(OH)₄(H₂O)₂]. DFT relaxed both results with the real element, and the second was taken if it was clearly lower or a new form.", "energies": "Final energies are single points by PySCF, in the def2-TZVPD basis with density fitting, in SMD's continuum of water at 25 °C, with SMD18's radii for Br and I and at least 2 Å for each metal. Elements past Kr have def2's scalar-relativistic core potentials, and there is no other relativity, no spin–orbit coupling and no counterpoise correction. The second continuum is C-PCM, with 1.2 times the van der Waals radii (1.32 Å for H, and at least 2.4 Å for metals) and no surface tensions. The values in a vacuum are on the same structures. There most ions with two or more negative charges don't bind their last electrons, which only the basis holds in. Open shells are unrestricted. Several fillings of the centre's open shell were tried where its levels lie close.", "water": "With outer waters, a water molecule's chemical potential is the step from (H₂O)₁₂ to (H₂O)₁₃, by the means of about 16 searches of each. Without them, it's that of one molecule in the continuum, at 55.34 mol/L.", "protons": "With outer waters, the proton's chemical potential is calculated, as the step from (H₂O)₁₂ to H⁺(H₂O)₁₂. Without them it isn't calculated: its hydration free energy is −1112.5 kJ/mol, which Tissandier and colleagues derived from measurements (as given by Kelly, Cramer and Truhlar, J. Phys. Chem. B 111, 408).", "electrons": "The electron is at the standard hydrogen electrode, with H₂ gas at 1 bar calculated in the same method.", "properties": "Charges, spins and Wiberg's bond orders are of ωB97M-V's orbitals in SMD, in intrinsic atomic orbitals that are built on the free atoms' Hartree–Fock orbitals. The frontier levels are that calculation's too, where the lowest empty one is often a diffuse state, and the dipole is about the centre of mass.", "tests": "Of 464 species that were searched again with twice the starts, 13 came out over 14 kJ/mol lower with outer waters, which is 2.5 powers of ten in a constant, and 13 as much higher. The largest fall was 25 kJ/mol. Of 925 searches of outer waters on ions that had several, 1 ended over 25 kJ/mol above their middle one, or the lower of two. Such a stray is left out, but wouldn't be noticed in a complex with a ligand, which nearly always has only one. In 189 reactions with no outer waters, ωB97M-V/def2-QZVPPD was 2.9 kJ/mol from the main method on average (4.2% of their free energies' mean size). In 189 reactions with no outer waters, ωB97M-V by Psi4 was 0.9 kJ/mol from the main method on average (1.3% of their free energies' mean size).", "runs": "The runs below include those on rival forms, whose warnings needn't apply to the forms that are used."}, "results": [{"model": "with 12 outer waters", "equation": "[WO(OH)₂(H₂O)₃]⁺ + e⁻ ⇌ [W(OH)₄(H₂O)₂]", "known_error": "Against 76 potentials that were measured, or follow from measured constants, ωB97M-V's values with 12 outer waters were 0.20 V off on average (34% of their mean size), with a mean error of +0.12. The other methods' average misses were: PBE0-D3(BJ) 0.19, r²SCAN-D4 0.31, CCSD(T) 0.08 (on 12). Between like-charged cases that differ only in the ion or the ligand, the 104 changes were off by 35% of their measured mean size, and 96% of the 83 of 0.2 V or more had the right sign. Within one oxidation state, the 46 changes were off by 14% of their measured mean size, and 100% of the 35 of 0.2 V or more had the right sign. The check of ωB97M-V, whose marks were 0.3 V, 50% and 85%, was passed. For the 4 with this case's charges, the mean error was +0.19. For the 47 with only water's ligands, the mean error was +0.14, with a standard deviation of 0.27. Too few have this ion to give an error for those.", "scatter": "Independent searches of one solute's outer waters scatter by about 6 kJ/mol, which here is a standard deviation of about 0.05 in the value.", "standard potential against the hydrogen electrode, in V": {"ωB97M-V": -0.97, "PBE0-D3(BJ)": -0.96, "r²SCAN-D4": -1.15}, "agreement": "The 3 methods agree in sign, and span 0.19, or 20% of ωB97M-V's value. They share the structures and the model of the water, whose errors aren't in that spread."}, {"model": "with no outer waters", "equation": "[WO(OH)₂(H₂O)₃]⁺ + e⁻ ⇌ [W(OH)₄(H₂O)₂]", "known_error": "Against 76 potentials that were measured, or follow from measured constants, ωB97M-V's values with no outer waters were 0.47 V off on average (83% of their mean size), with a mean error of +0.43. The other methods' average misses were: PBE0-D3(BJ) 0.36, r²SCAN-D4 0.27, LC-ωPBE-D3(BJ) 0.44, CCSD(T) 0.29 (on 12). Between like-charged cases that differ only in the ion or the ligand, the 104 changes were off by 29% of their measured mean size, and 99% of the 83 of 0.2 V or more had the right sign. Within one oxidation state, the 46 changes were off by 18% of their measured mean size, and 100% of the 35 of 0.2 V or more had the right sign. The check of ωB97M-V, whose marks were 0.3 V, 50% and 85%, was missed. For the 4 with this case's charges, the mean error was +0.48. For the 47 with only water's ligands, the mean error was +0.43, with a standard deviation of 0.37. Too few have this ion to give an error for those.", "standard potential against the hydrogen electrode, in V": {"ωB97M-V": -0.71, "PBE0-D3(BJ)": -0.92, "r²SCAN-D4": -1.08, "LC-ωPBE-D3(BJ)": -0.82}, "agreement": "The 4 methods agree in sign, and span 0.37, or 52% of ωB97M-V's value. They share the structures and the model of the water, whose errors aren't in that spread.", "in_another_continuum": {"ωB97M-V in C-PCM": -0.51}}], "free_energy's_parts_kJ_per_mol, with H₂ as the reductant": {"ωB97M-V energy in a vacuum": 962.3, "ωB97M-V SMD solvation": 245.8, "the protons' cited hydration": -1112.5, "B3LYP-D4 nuclear motion, with spin and symmetry": -26.7, "total with no outer waters": 68.9, "ωB97M-V change to the model with outer waters": 24.5, "total with 12 outer waters": 93.4}, "species": [{"species": "[WO(OH)₂(H₂O)₃]⁺", "spin": "doublet", "spins_tried": ["doublet"], "ωB97M-V_⟨S²⟩": 0.754, "coordination_number": 6, "shape": "distorted octahedral", "opposite_each_other": ["H₂O and O", "H₂O and OH", "H₂O and OH"], "bonds_to_the_centre": [{"donor": "O", "B3LYP-D4_lengths_Å": [1.718], "ωB97M-V_bond_orders": [1.81]}, {"donor": "OH", "B3LYP-D4_lengths_Å": [1.932, 1.936], "ωB97M-V_bond_orders": [0.82, 0.81]}, {"donor": "H₂O", "B3LYP-D4_lengths_Å": [2.166, 2.225, 2.281], "ωB97M-V_bond_orders": [0.34, 0.3, 0.25]}], "ωB97M-V_charges_e": {"W": 1.92, "H₂O, on average": 0.2, "OH, on average": -0.43, "O": -0.66}, "ωB97M-V_spin_on_the_centre": 0.97, "most_positive_proton": {"on": "O", "ωB97M-V_charge_e": 0.454, "B3LYP-D4_bond_length_Å": 0.974}, "ωB97M-V_levels_eV": {"highest filled": -8.424, "lowest empty": 0.293}, "ωB97M-V_dipole_D": 15.31, "ωB97M-V_SMD_solvation_energy_kJ_per_mol": -429.5, "B3LYP-D4_zero_point_energy_kJ_per_mol": 274.0, "symmetry_number": 1, "searched": {"relaxations by the learned potential": 264, "constitutions ranked by DFT": 16, "forms that DFT began to relax": 6}, "other_forms": [{"form": "[WO(OH)₂(H₂O)₂]⁺", "spin": "doublet", "shape": "square pyramidal", "donors": {"OH": 2, "H₂O": 2, "O": 1}, "free_energy_above_it_with_no_outer_waters_kJ_per_mol": {"ωB97M-V": 10.9, "PBE0-D3(BJ)": 6.1, "r²SCAN-D4": 12.0, "LC-ωPBE-D3(BJ)": 7.9}}], "B3LYP-D4_harmonic_wavenumbers_cm⁻¹": "105 110 129 149 166 177 193 206 213 225 258 262 304 324 355 357 360 390 430 479 597 633 636 659 707 784 826 962 1584 1585 1595 3710 3722 3735 3745 3750 3784 3795 3811", "B3LYP-D4_atoms_Å": "W 0.000 0.000 0.000; O 0.016 -1.426 1.708; O -0.471 1.280 -1.369; O 0.588 1.438 1.156; O -1.336 -1.316 -1.085; O 1.447 -0.743 -0.553; O -2.010 0.325 1.027; H -2.631 -0.417 1.124; H -0.473 -1.180 2.512; H 0.771 1.200 2.080; H -0.136 2.187 -1.269; H -1.958 -0.932 -1.729; H -2.020 0.810 1.870; H -1.805 -2.027 -0.614; H 0.900 -1.711 2.000", "its_clusters_with_outer_waters": [{"hydrogen_bonds_given_to_the_outer_waters": 8, "hydrogen_bonds_taken_from_them": 3, "ωB97M-V_charge_on_them_e": 0.45, "B3LYP-D4_bonds_to_the_centre_Å": {"O": [1.724], "OH": [1.945, 1.951], "H₂O": [2.145, 2.166, 2.302]}, "ωB97M-V_chemical_potential_less_that_with_no_outer_waters_kJ_per_mol": -38.0}, {"hydrogen_bonds_given_to_the_outer_waters": 8, "hydrogen_bonds_taken_from_them": 2, "ωB97M-V_charge_on_them_e": 0.52, "B3LYP-D4_bonds_to_the_centre_Å": {"O": [1.737], "OH": [1.943, 1.956], "H₂O": [2.136, 2.154, 2.236]}, "ωB97M-V_chemical_potential_less_that_with_no_outer_waters_kJ_per_mol": -39.9}, {"hydrogen_bonds_given_to_the_outer_waters": 7, "hydrogen_bonds_taken_from_them": 3, "ωB97M-V_charge_on_them_e": 0.42, "B3LYP-D4_bonds_to_the_centre_Å": {"O": [1.722], "OH": [1.959, 1.962], "H₂O": [2.096, 2.155, 2.313]}, "ωB97M-V_chemical_potential_less_that_with_no_outer_waters_kJ_per_mol": -34.7}], "the_first_cluster's_B3LYP-D4_atoms_Å": "W 0.000 0.000 0.000; O 0.753 -1.875 0.779; O -0.983 1.673 -0.203; O 1.536 0.964 0.705; O -1.934 -0.921 -0.111; O 0.460 -0.393 -1.614; O -0.678 0.071 2.199; H -1.327 -0.593 2.540; H 0.020 -2.535 0.912; H 2.313 0.492 1.098; H -0.516 2.543 -0.208; H -2.691 -0.348 0.196; H 0.044 0.098 2.889; H -1.990 -1.829 0.306; H 1.290 -1.895 1.627; O -2.425 -5.693 0.428; H -2.101 -6.402 1.006; H -3.391 -5.789 0.444; O -1.554 -3.204 1.127; H -1.881 -2.952 2.018; H -1.889 -4.110 0.917; O -3.525 1.114 0.558; H -3.634 1.227 1.515; H -2.671 1.566 0.341; O 0.251 4.164 -0.220; H -0.403 4.869 -0.102; H 0.657 4.037 0.668; O 1.022 0.132 4.277; H 0.367 0.510 4.911; H 1.752 0.793 4.216; O -1.301 2.589 3.209; H -1.278 1.741 2.711; H -2.067 3.076 2.870; O 3.765 -0.019 1.973; H 3.382 -0.822 2.383; H 3.679 0.669 2.667; O 1.261 3.209 2.171; H 0.388 3.106 2.611; H 1.347 2.382 1.624; O -0.904 1.471 5.714; H -1.190 1.938 4.895; H -1.676 0.956 5.995; O 3.032 1.962 3.833; H 2.466 2.589 3.315; H 3.482 2.488 4.511; O 2.110 -1.997 3.046; H 2.171 -2.859 3.484; H 1.665 -1.380 3.676; O -2.336 -1.780 3.343; H -3.279 -1.561 3.406; H -2.056 -1.961 4.255"}, {"species": "[W(OH)₄(H₂O)₂]", "spin": "triplet", "spins_tried": ["triplet", "singlet"], "ωB97M-V_⟨S²⟩": 2.006, "coordination_number": 6, "shape": "distorted octahedral", "opposite_each_other": ["H₂O and OH", "H₂O and OH", "OH and OH"], "bonds_to_the_centre": [{"donor": "OH", "B3LYP-D4_lengths_Å": [1.959, 1.986, 1.986, 2.017], "ωB97M-V_bond_orders": [0.8, 0.71, 0.71, 0.68]}, {"donor": "H₂O", "B3LYP-D4_lengths_Å": [2.243, 2.294], "ωB97M-V_bond_orders": [0.28, 0.25]}], "ωB97M-V_charges_e": {"W": 1.73, "OH, on average": -0.51, "H₂O, on average": 0.16}, "ωB97M-V_spin_on_the_centre": 1.84, "most_positive_proton": {"on": "O", "ωB97M-V_charge_e": 0.438, "B3LYP-D4_bond_length_Å": 0.973}, "ωB97M-V_levels_eV": {"highest filled": -6.897, "lowest empty": 0.613}, "ωB97M-V_dipole_D": 13.41, "ωB97M-V_SMD_solvation_energy_kJ_per_mol": -183.7, "B3LYP-D4_zero_point_energy_kJ_per_mol": 265.0, "symmetry_number": 2, "searched": {"relaxations by the learned potential": 660, "constitutions ranked by DFT": 39, "forms that DFT began to relax": 22}, "other_forms": [{"form": "[W(OH)₄(H₂O)]", "spin": "triplet", "shape": "trigonal bipyramidal", "donors": {"OH": 4, "H₂O": 1}, "free_energy_above_it_with_no_outer_waters_kJ_per_mol": {"ωB97M-V": 7.5, "PBE0-D3(BJ)": 1.3, "r²SCAN-D4": 6.5, "LC-ωPBE-D3(BJ)": 5.4}}, {"form": "[WO(OH)₂(H₂O)₃]", "spin": "singlet", "shape": "octahedral", "donors": {"H₂O": 3, "OH": 2, "O": 1}, "free_energy_above_it_with_no_outer_waters_kJ_per_mol": {"ωB97M-V": 39.2, "PBE0-D3(BJ)": 51.4, "r²SCAN-D4": 57.8, "LC-ωPBE-D3(BJ)": 61.4}}], "B3LYP-D4_harmonic_wavenumbers_cm⁻¹": "62 106 118 123 140 143 158 173 183 211 232 262 300 318 342 381 414 434 444 516 520 560 616 620 622 750 760 766 786 1572 1572 3725 3735 3752 3752 3755 3781 3798 3812", "B3LYP-D4_atoms_Å": "W 0.000 0.000 0.000; O -1.686 0.744 -0.741; O 1.912 -0.507 -0.178; O -0.101 0.554 1.876; O 0.041 -0.848 -2.131; O -0.717 -1.778 0.626; O 0.788 2.031 -0.534; H -0.833 -2.423 -0.088; H 0.236 2.550 -1.144; H 0.189 1.463 2.053; H -0.553 -0.407 -2.761; H -2.326 0.093 -1.070; H 2.084 -1.440 -0.380; H 0.917 -0.862 -2.553; H 1.687 2.050 -0.906", "its_clusters_with_outer_waters": [{"hydrogen_bonds_given_to_the_outer_waters": 7, "hydrogen_bonds_taken_from_them": 6, "ωB97M-V_charge_on_them_e": -0.04, "B3LYP-D4_bonds_to_the_centre_Å": {"OH": [1.945, 1.99, 2.015, 2.08], "H₂O": [2.182, 2.229]}, "ωB97M-V_chemical_potential_less_that_with_no_outer_waters_kJ_per_mol": -24.2}, {"hydrogen_bonds_given_to_the_outer_waters": 8, "hydrogen_bonds_taken_from_them": 6, "ωB97M-V_charge_on_them_e": -0.02, "B3LYP-D4_bonds_to_the_centre_Å": {"OH": [1.923, 2.013, 2.013, 2.071], "H₂O": [2.193, 2.28]}, "ωB97M-V_chemical_potential_less_that_with_no_outer_waters_kJ_per_mol": -16.8}, {"hydrogen_bonds_given_to_the_outer_waters": 7, "hydrogen_bonds_taken_from_them": 6, "ωB97M-V_charge_on_them_e": -0.04, "B3LYP-D4_bonds_to_the_centre_Å": {"OH": [1.948, 1.99, 2.001, 2.073], "H₂O": [2.189, 2.263]}, "ωB97M-V_chemical_potential_less_that_with_no_outer_waters_kJ_per_mol": -19.4}], "the_first_cluster's_B3LYP-D4_atoms_Å": "W 0.000 0.000 0.000; O -1.542 0.714 -1.083; O 1.713 -0.867 0.523; O -0.295 1.029 1.625; O 0.288 -1.244 -1.827; O -1.109 -1.608 0.713; O 1.269 1.598 -0.772; H -1.488 -2.114 -0.022; H 0.759 2.276 -1.285; H 0.303 1.794 1.791; H -0.040 -0.831 -2.663; H -2.441 0.406 -0.825; H 1.613 -1.757 0.904; H 1.200 -1.608 -1.987; H 2.026 1.260 -1.329; O -1.095 -0.143 3.926; H -1.901 -0.591 3.599; H -0.787 0.344 3.118; O 1.246 -1.646 4.024; H 1.869 -0.991 3.643; H 0.383 -1.168 4.048; O -4.101 0.066 -0.120; H -4.597 -0.597 -0.624; H -3.897 -0.372 0.740; O -1.080 0.161 -3.702; H -1.374 0.502 -2.819; H -0.608 0.901 -4.113; O 0.694 -3.300 1.848; H 0.937 -2.805 2.667; H -0.040 -2.758 1.453; O -0.665 3.173 -1.808; H -1.184 2.355 -1.595; H -0.743 3.281 -2.767; O 2.849 0.308 2.645; H 3.811 0.193 2.626; H 2.511 -0.093 1.797; O -3.193 -1.140 2.235; H -2.385 -1.376 1.682; H -3.629 -1.983 2.432; O 1.701 2.807 2.409; H 2.235 1.982 2.513; H 2.110 3.276 1.666; O 2.760 -2.255 -2.052; H 2.964 -2.771 -2.847; H 2.759 -2.903 -1.298; O 2.606 -4.062 -0.005; H 1.944 -3.816 0.688; H 3.440 -4.177 0.476; O 3.337 0.502 -2.058; H 3.461 0.739 -2.989; H 3.198 -0.472 -2.056"}], "run_times": ["a search by a learned potential (OrbMol-v2, with a cheap continuum), with single points by B3LYP-D4 in C-PCM water in PySCF, 4 runs (3 to 18 atoms): 18 to 162 s each on 8 vCPUs (AMD EPYC, Intel Xeon).", "relaxation of the likeliest forms by B3LYP-D4 in C-PCM water, in PySCF, 6 runs (12 to 15 atoms): 147 to 746 s each on 8 vCPUs (AMD EPYC, Intel Xeon).", "a search by a learned potential (OrbMol-v2, with a cheap continuum), with single points and forces by B3LYP-D4 in C-PCM water in PySCF, 4 runs (15 to 18 atoms): 210 to 252 s each on 8 vCPUs (AMD EPYC).", "relaxation of the likeliest forms by B3LYP-D4 in C-PCM water, in PySCF (3 atoms): 17 s on 4 vCPUs (AMD EPYC).", "vibrations by B3LYP-D4 in C-PCM water, in PySCF, 2 runs (2 to 3 atoms): 5 to 7 s each on 4 vCPUs (AMD EPYC).", "def2-TZVPD single points in PySCF, in four functionals in SMD water, and in ωB97M-V also in C-PCM and a vacuum, 15 runs (2 to 15 atoms): 5 to 423 s each on 4 vCPUs (AMD EPYC, Intel Xeon).", "vibrations by B3LYP-D4 in C-PCM water, in PySCF, 6 runs (12 to 15 atoms): 116 to 319 s each on 16 vCPUs (AMD EPYC, Intel Xeon).", "a search of outer waters by a learned potential (OrbMol-v2, with a cheap continuum), 9 runs (51 atoms): 502 to 1,210 s each on 32 vCPUs (AMD EPYC, Intel Xeon).", "relaxation with outer waters by B3LYP-D4 in C-PCM water, in PySCF, 15 runs (51 atoms): 783 to 1,538 s each on 16 vCPUs (AMD EPYC, Intel Xeon).", "a search of outer waters by a learned potential (OrbMol-v2, with a cheap continuum), with a closed-shell stand-in for the centre, 6 runs (51 atoms): 1,018 to 1,428 s each on 32 vCPUs (AMD EPYC, Intel Xeon).", "vibrations with outer waters by B3LYP-D4 in C-PCM water, in PySCF, 18 runs (51 atoms): 1,181 to 1,771 s each on 32 vCPUs (AMD EPYC, Intel Xeon).", "def2-TZVPD single points in PySCF, in three functionals in SMD water, 6 runs (51 atoms): 1,023 to 1,575 s each on 16 vCPUs (AMD EPYC, Intel Xeon).", "relaxation by B3LYP-D4 in C-PCM water, in PySCF (2 atoms): 17 s on 4 vCPUs (AMD EPYC)."]}